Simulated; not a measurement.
{"film": "Mo3Si", "face": "Mo₃Si(110)", "precursor": "MoH2Cp2", "co_reactants": ["SiHCl3", "H2"], "abbreviations": {"CpH": "cyclopentadiene, C5H6", "Cp": "cyclopentadienyl, C5H5"}, "about": "A calculated cycle of thermal atomic layer deposition (ALD), in growth on one face of the film itself, so it says nothing of nucleation on another material. Its values are calculated, and use a measurement only where they say so. The precursor and the process may never have been tried, and volatility wasn't calculated. * marks an adsorbed species, (g) a gas and (s) a solid. Formulas show which atoms are joined, and no multiple bonds.", "caveat": "In rev-vdW-DF2's tests of this slab with Cl, CO and an adatom, a finer k-mesh than the energies' moved an energy of adsorption by up to 0.008 eV (0.5%), a wider cell (where the site was the same) by 0.005 eV (0.3%), and more held layers by 0.05 eV (3.1%), where the percentages are of those energies' mean size.", "series": ["Thermal ALD on Mo₃Si(110) with SiHCl3 and then H2, in which the metal's precursor changes", "Thermal ALD on Mo₃Si(110) from MoH2Cp2, in which the co-reactant changes", "Thermal ALD from MoH2Cp2 and SiHCl3 and then H2, in which the film or its face changes"], "conditions": "MoH2Cp2 at 10 Pa for 2 s, then SiHCl3 at 100 Pa for 10 s, then H2 at 100 Pa for 10 s, each followed by 5 s in vacuum.", "method": {"slab": "The slab was cut from the crystal at rev-vdW-DF2's lattice (a = 4.891 Å), and is 6.7 Å thick, with its lowest 44% of atoms held and Si outermost. In rev-vdW-DF2 it had the lowest surface energy of 15 endings of 5 low-index faces that aren't polar, each in its smallest cell, at chemical potentials midway between those of the film's equilibria with its two neighbouring solids.", "dft": "Plane-wave PAW DFT in our DFT code. Each adsorbed fragment and each step was calculated alone on a slab about 11 to 14 Å wide. Learned potentials proposed poses and paths, and rev-vdW-DF2 gave the structures and the adsorbates' harmonic vibrations. r²SCAN+rVV10, optB88-vdW and RPBE are single points on those. optB88-vdW is close kin to rev-vdW-DF2, so their agreement shows little. RPBE has no dispersion, and can leave a molecule unbound on those structures, which acts as a false barrier to its landing, so its kinetics means little for bulky precursors.", "network": "The steps were listed by rule: the loss of each ligand, the scissions of small fragments, chosen transfers of H and of ligands, and the ways to volatile products. A step outside that list may be faster. A metal complex or silane that any of our cycles doses is taken only in the pose in which it lands, even where a step makes it on the face. Some have a form that is lower by 0.2 to about 2 eV, so such a step can be far too slow. A larger ligand breaks down only by the one or two routes that a rough search with the learned potential PET-MAD found easiest, and takes H in one order. That choice matters: for one Ru precursor, adding other cycles' carbon fragments cut the growth 7 to 600 times, and the precursor's own deposition thousands of times.", "rates": "Harmonic transition-state theory, on the adsorbates' own modes less a saddle's lowest, with those under 50 cm⁻¹ raised to that, and ideal gases with their full entropy. There's no tunnelling, and equivalent paths count once. Diffusion and a molecule's landing in its adsorbed state are assumed to have no barrier. An atom joins or leaves a solid, with no barrier, as a bare adatom. On a flat face a lone one usually lies well above the solid, so the last ligand may leave more easily at a real step or island. A metal atom can also do so with one of the face's O, as at a kink, and in a further run with one halogen. Either can give etching, which may or may not be real. Where DFT's layers of a compound film's own elements, or of Al or Zn, gather into islands, atoms also pass straight between those and the solids, which can speed etching as well as growth, though a step's values are a lone adatom's. Other atoms first have to leave theirs.", "simulation": "Our own mean-field rate equations, with 15 sites a nm² and nothing fitted to measurements, ran from the clean face for up to 100 cycles. Residues can go on building up for thousands, so even a growth that isn't marked as still changing may later fall, or stop. By-products never return, one with a metal, Si or B but no C or H leaves no faster than its vapour pressure in that functional allows (where it isn't also a reactant, and the calculated solids and 100 Pa of O2 can make it up; RPBE's is often many powers of ten above the others', and can give false etching), and the face keeps its structure. In a cycle, residues stay on top and block the face, and a solid that their chemical potentials favour is only noted. The precursor was also run by itself, on the steps that all its cycles on this face share, and once more with its metal's carbides, nitrides, oxides and phosphides free to grow and one atomic layer of the film within reach. Any carbon of its own can also become graphite, with no barrier, in a third such run, and in no other. In those three its own O, and its N except on a nitride, are crowded as its other fragments are. No other solid has a surface of its own, so the model can miss the growth of an oxide that ends a real window. The cycles ended sooner only where they repeated exactly, or were very slow to integrate. Any others are marked as still changing if their deposit varied by over 5% plus 0.005 atoms a nm² in the last 30, unless they swing. A swing's mean can depend on the time steps. The metal and each calculated compound of the film's two elements can grow, with no barrier to nucleation or to mixing, though a bare metal atom reaches a compound only through its pure solid, and one atomic layer of the earlier film can react in each cycle, or in the whole of a reactant's run by itself. Many windows rest on that depth. Si or B that nothing takes up stays adsorbed, so its dose limits itself by assumption. Bare foreign adatoms that are under 1e-20 a site name no solid, unless the face also holds islands of them, or bare carbon chains.", "crowding": "A fragment's binding weakens as in DFT's layers of it, or of one with the same two or more atoms other than H, and steeply beyond the densest, which a small cell can make too sharp for a large ligand. Any other, and NH3, is raised by the layer's spreading pressure times its van der Waals footprint, and if it's volatile by at most its binding. Any attraction in DFT's layers is left out, unless single atoms gather into islands. A gas with a calculated vapour pressure counts as volatile above 1e-4 Pa, a sharp switch that can itself start or stop the growth. Only this cycle's own layers lend their curves, so another cycle on this face may crowd the same fragment differently. A molecule that may lie on top of the layer takes almost no room, so one that evaporates slowly can pile up past a layer. A metal complex's saddle is raised as its reactants are, and any other by the mean of its two sides. There are no hydrogen bonds between unlike species, so NH3 and H2O are hindered too much. In 5678 of our rev-vdW-DF2 calculations of a fragment or a saddle in a layer of another, made after this rule was chosen, the mean rise was 0.52 eV, and 0.80 eV by this rule, whose mean error was 0.50 eV (77% of the rises' mean size). 40% of those layers were of O, CO, Cl or F, and 75% on pure metals. A full layer can jam, since a step's products need their whole size in it, which can give a false lack of growth. Growth can be very sensitive to those sizes: making one residue 7% smaller cut one cycle's a hundredfold, and giving fragments that differ only in H their own sizes, in place of one, moved some onsets by over 200 K, in several functionals alike. The model also assumes that H crowds only H, that bare metal atoms crowd only each other, that a co-reactant's own O, N, halogen, Si, B, Al or Zn species crowd only each other (but for O beside a halide or oxide precursor), and that all the rest crowd each other. In DFT's layers those groups do crowd each other. The assumption stands in for a real layer's defects and for reactions on top of it, so the groups' amounts can add up to more than a real face holds. One further run has a single group. Where a layer was calculated in two cells, and its lone fragment binds more strongly in the wider one than in the narrower, that gain is left out, as is any smaller repulsion."}, "checks_against_measurements": ["This model missed our pass mark against published processes (70% of each outcome right, and temperatures within 50 K, better than guessing their median and 75% in order). So did an earlier version, whose cases guided its changes. It ran at its own doses, on flat faces, and is fitted to no case, but wasn't built blind to any. Growth counted, self-limited or not, at any temperature that the paper tried, unless one foreign solid stayed favoured. The figures are rev-vdW-DF2's. Its new cases are too few for a pass. Of 6 processes that grew the metal, it grew it in 3, but all of those are just old cases with one more dose. In 6 that grew an oxide or a nitride, it grew no metal, but nothing else either. For 7 precursors, its temperatures of decomposition were a mean 219 K from the published ones (42% of the absolute temperature; +162 K with its sign), or 120 K (23%; +40 K) if their carbon can become graphite, against 85 K for guessing their median. Many of the published ones are only upper bounds, and one is disputed. On the old cases, which are no test of the changes, it grew the metal in 19 of the 24 that did (RPBE in 4, and rev-vdW-DF2 in 2 if every adsorbate crowds every other), and wrongly in 3 of the 11 that didn't. It was off by 78 K (16%; +58 K) in 18 lowest reported temperatures of growth, against 47 K for guessing, and by 267 K (50%; +255 K) in 8 of decomposition, or 126 K (24%; +37 K) with graphite, against 86 K. Temperatures outside 50 to 650 °C count as those ends, and without graphite 9 of the 15 precursors didn't decompose below 650 °C. Most of the processes that grew the metal burn the ligands of Ru, Rh or Ir, and none confirms the model's growth from a chloride, or of a silicide or an aluminide.", "Against the tabulated enthalpies of 26 whole reactions of 12 precursors (halides, carbonyls and RuO₄), for each molecule of precursor, the mean absolute error was 1.57 eV (47% of the mean size) in rev-vdW-DF2, 1.59 (47%) in r²SCAN+rVV10, 1.94 (57%) in optB88-vdW and 1.76 (52%) in RPBE. Every one was too far uphill in every method, so the methods' spread doesn't show this error. VASP repeated three of them in all but RPBE, and was a further 0.05 to 0.36 eV uphill (2% to 13% of the error). In rev-vdW-DF2, 93 differences between them of over 0.3 eV (5.1 on average) were 15% off, and 95% had the right sign. So rev-vdW-DF2 missed our pass mark (0.5 eV and 15%). For 3 that burn two precursors' ligands, the mean absolute error was 5.53 eV (8.9% of the mean size) in rev-vdW-DF2, 4.46 (7.1%) in r²SCAN+rVV10, 5.67 (9.1%) in optB88-vdW and 4.88 (7.8%) in RPBE. So rev-vdW-DF2 missed our pass mark (the same).", "Against 15 barriers of small molecules on Ru, Rh, Ir and NiAl, derived from measurements (three are those of functionals that match molecular beams, one of them RPBE), the mean absolute error was 0.41 eV (46% of the mean size) in rev-vdW-DF2, 0.50 (55%) in r²SCAN+rVV10, 0.35 (39%) in optB88-vdW and 0.16 (18%) in RPBE. On average rev-vdW-DF2 put the 7 from the gas 0.56 eV (77%) too low, the 5 splittings on the surface 0.29 eV (31%) too low and the 3 recombinations 0.28 eV (22%) too high. In rev-vdW-DF2, 29 differences between them of over 0.2 eV (0.87 on average) were 58% off, and 86% had the right sign. So rev-vdW-DF2 missed our pass mark (0.2 eV and 25%, with differences under 50% off and 85% right in sign). RPBE met it. Trends between faces are barely tested. No measured case had a halogen, a precursor or a large ligand, or was on Mo or a silicide.", "Against 9 binding energies of H, O and small molecules on Ru, Rh and Ir, derived from measurements, the mean absolute error was 0.33 eV (29% of the mean size) in rev-vdW-DF2, 0.49 (43%) in r²SCAN+rVV10, 0.33 (29%) in optB88-vdW and 0.29 (25%) in RPBE. In rev-vdW-DF2, all of them were too strong. RPBE's error is mostly that of NH₃ and two alkanes, which it binds too weakly or not at all. In rev-vdW-DF2, 7 differences between them of over 0.2 eV (0.61 on average) were 25% off, and 100% had the right sign. So rev-vdW-DF2 missed our pass mark (0.2 eV and 25%, with differences under 50% off and 85% right in sign). Trends between faces are barely tested. No measured case had a halogen, a precursor or a large ligand, or was on Mo or a compound."], "this_network": {"fragments": 83, "steps": {"with a saddle": 112, "with no saddle on their lowest proposed path": 1, "with an estimated top": 3, "dropped, since a fragment of theirs falls apart by itself": 1}, "layers": 14}, "how_steps_are_given": "Each functional's list is the reaction energy and the barrier (electronic, in eV), and log10 of the rate constant per second at 200, 300 and 400 °C. All are for the bare face, and count from reactants that lie apart, so crowding changes them. A rate is the constant times each reactant's coverage, and a landing's is for one site at its dose's pressure. The bonds and the prefactor are rev-vdW-DF2's, and the prefactor goes with the electronic barrier at 300 °C. The lists of fastest steps rank only scissions, chosen transfers and desorption, and not additions or most other reverse steps, which may be faster.", "cycle": {"simulation": "rev-vdW-DF2's at 475 °C", "outcome": "self-limited growth, off the film's composition, with solid C favoured", "its last cycle's balance for each Mo atom, to two figures, without traces but with side reactions, which an endless supply of gas can make huge": "MoH2Cp2(g) + 25000 SiHCl3(g) → 0.067 Mo5Si3(s) + 0.66 MoSi2(s) + 3400 SiCl4(g) + 0.35 SiH2Cl2(g) + 21000 SiCl2(g) + 5 C2H2(g) + 3400 H2(g) + 18000 HCl(g)", "route": "One closed route along that cycle's net flows, for one unit of MoSi2. Others run beside it, so its net reaction needn't be the balance. On balance this route takes up no H2.", "net": {"reaction": "MoH2Cp2(g) + 7 SiHCl3(g) → MoSi2(s) + 5 SiCl4(g) + 5 C2H2(g) + 4 H2(g) + HCl(g)", "electronic energy, and free energy at 200, 300 and 400 °C with each gas at 1 bar, in eV": {"rev-vdW-DF2": [10.07, 4.98, 4.05, 3.1], "r²SCAN+rVV10": [10.67, 5.59, 4.65, 3.71], "optB88-vdW": [10.18, 5.09, 4.16, 3.21], "RPBE": [9.4, 4.31, 3.38, 2.44]}, "agreement": "The functionals agree on the sign at 300 °C, where they differ by up to 1.27 eV, or 31% of its mean size.", "by_other_methods": {"about": "Enthalpy at 298 K, partly from measurement. The gases and the solid's free atoms are in each method, in Gaussians, with rev-vdW-DF2's vibrations. The atoms condense by their elements' measured enthalpies of sublimation (CRC Handbook, 2000), and a compound forms from its elements in rev-vdW-DF2. It has no spin–orbit coupling, whose lowering of a heavy atom would put deposition further downhill. No rate or simulation uses it. Against the tabulated enthalpies of 12 reductions of gaseous halides and oxides by H₂, the mean absolute error was 0.46 eV (20% of the mean size) in ωB97M-V, 0.55 (23%) in ωB97M(2) and 0.35 (15%) in CCSD(T). So ωB97M-V missed our pass mark (0.5 eV and 15%). On the 26 reactions by which the slabs' methods were checked, the mean absolute error was 0.72 eV (21% of the mean size) in ωB97M-V, 0.85 (25%) in ωB97M(2) and 0.32 (9.4%) in CCSD(T). On the 3 that burn ligands, the mean absolute error was 1.68 eV (2.7% of the mean size) in ωB97M-V, 1.68 (2.7%) in ωB97M(2) and 0.32 (2.1%) in CCSD(T) (on the 1 that gave a value). No scored case had Rh or Ir.", "enthalpy_at_25_°C_eV": {"CCSD(T)": 8.13, "ωB97M-V": 8.48, "ωB97M(2)": 8.87}}}, "doses": [{"dose": "MoH2Cp2", "sum": "MoH2Cp2(g) → Mo(cyclo[CCHCHCHCH])* + 4 H2(g) + 5/2 C2*", "steps": [{"step": "MoH2Cp2(g) → MoH2Cp2*", "rev-vdW-DF2": [-1.43, 0.0, 3.7, 3.7, 3.7], "r²SCAN+rVV10": [-1.45, 0.0, 3.7, 3.7, 3.7], "optB88-vdW": [-1.45, 0.0, 3.7, 3.7, 3.7], "RPBE": [0.24, 0.24, -3.6, -3.1, -2.7]}, {"step": "MoH2Cp2* → MoH2(cyclo[CCHCHCHCH])(Cp)* + H*", "rev-vdW-DF2": [-1.09, 0.2, 12.1, 12.3, 12.5], "r²SCAN+rVV10": [-1.18, 0.2, 12.1, 12.3, 12.5], "optB88-vdW": [-1.03, 0.3, 11.1, 11.5, 11.7], "RPBE": [-0.96, 0.29, 11.1, 11.5, 11.8], "bonds_at_the_saddle": "C–H 1.33 Å", "log10_prefactor": 14.1}, {"step": "MoH2(cyclo[CCHCHCHCH])(Cp)* → MoH2(Cp)* + cyclo[CCHCHCHCH]*", "rev-vdW-DF2": [-0.11, 0.8, 5.3, 6.7, 7.8], "r²SCAN+rVV10": [-0.05, 0.86, 4.6, 6.1, 7.3], "optB88-vdW": [-0.02, 0.76, 5.7, 7.1, 8.1], "RPBE": [-0.03, 0.67, 6.6, 7.8, 8.7], "bonds_at_the_saddle": "Mo–C 3.23 Å", "log10_prefactor": 13.8}, {"step": "MoH2(Cp)* → MoH(Cp)* + H*", "rev-vdW-DF2": [-0.06, 0.14, 11.7, 11.9, 12.1], "r²SCAN+rVV10": [-0.11, 0.16, 11.4, 11.7, 11.9], "optB88-vdW": [-0.02, 0.12, 11.9, 12.1, 12.2], "RPBE": [-0.04, 0.14, 11.7, 11.9, 12.1], "bonds_at_the_saddle": "Mo–H 2.50 Å", "log10_prefactor": 13.1}, {"step": "MoH(Cp)* → Mo(Cp)* + H*", "rev-vdW-DF2": [0.12, 0.38, 9.4, 10.1, 10.6], "r²SCAN+rVV10": [0.14, 0.43, 8.9, 9.7, 10.2], "optB88-vdW": [0.17, 0.36, 9.6, 10.3, 10.7], "RPBE": [0.15, 0.43, 8.9, 9.7, 10.2], "bonds_at_the_saddle": "Mo–H 2.57 Å", "log10_prefactor": 13.5}, {"step": "Mo(Cp)* → Mo(cyclo[CCHCHCHCH])* + H*", "rev-vdW-DF2": [0.55, 1.63, -3.8, -1.0, 0.9], "r²SCAN+rVV10": [0.53, 1.7, -4.6, -1.7, 0.4], "optB88-vdW": [0.63, 1.7, -4.5, -1.6, 0.4], "RPBE": [0.82, 1.82, -5.8, -2.7, -0.5], "bonds_at_the_saddle": "C–H 1.66 Å", "log10_prefactor": 13.3}, {"step": "cyclo[CCHCHCHCH]* → cyclo[CCCHCHCH]* + H*", "rev-vdW-DF2": [0.49, 1.02, 3.8, 5.5, 6.7], "r²SCAN+rVV10": [0.45, 1.04, 3.6, 5.3, 6.5], "optB88-vdW": [0.56, 1.08, 3.1, 4.9, 6.2], "RPBE": [0.44, 0.99, 4.1, 5.7, 6.9], "bonds_at_the_saddle": "C–H 1.60 Å", "log10_prefactor": 14.4}, {"step": "cyclo[CCCHCHCH]* → CCHCHCHC*", "rev-vdW-DF2": [0.19, 1.06, 2.3, 4.2, 5.6], "r²SCAN+rVV10": [0.29, 1.19, 1.0, 3.1, 4.6], "optB88-vdW": [0.17, 1.06, 2.4, 4.3, 5.6], "RPBE": [0.34, 1.11, 1.9, 3.8, 5.2], "bonds_at_the_saddle": "C–C 2.14 Å", "log10_prefactor": 13.6}, {"step": "CCHCHCHC* → CHCHC* + CHC*", "rev-vdW-DF2": [-0.06, 1.21, 0.4, 2.5, 4.0], "r²SCAN+rVV10": [-0.15, 1.17, 0.9, 2.9, 4.4], "optB88-vdW": [0.03, 1.3, -0.5, 1.8, 3.4], "RPBE": [0.22, 1.43, -1.9, 0.6, 2.4], "bonds_at_the_saddle": "C–C 2.14 Å", "log10_prefactor": 13.2}, {"step": "CHCHC* → CHC* + CH*", "rev-vdW-DF2": [0.94, 1.69, -3.6, -0.6, 1.5], "r²SCAN+rVV10": [1.03, 1.84, -5.2, -1.9, 0.4], "optB88-vdW": [0.99, 1.7, -3.8, -0.7, 1.4], "RPBE": [1.08, 1.73, -4.1, -1.0, 1.2], "bonds_at_the_saddle": "C–C 2.08 Å", "log10_prefactor": 14.2}, {"step": "CHC* → C2* + H*", "times": "2", "rev-vdW-DF2": [0.51, 0.95, 4.4, 6.0, 7.1], "r²SCAN+rVV10": [0.48, 0.99, 4.0, 5.6, 6.8], "optB88-vdW": [0.56, 0.98, 4.1, 5.7, 6.9], "RPBE": [0.61, 1.02, 3.7, 5.4, 6.6], "bonds_at_the_saddle": "C–H 1.53 Å", "log10_prefactor": 14.3}, {"step": "CH* → C* + H*", "rev-vdW-DF2": [1.02, 1.3, 0.4, 2.7, 4.3], "r²SCAN+rVV10": [1.06, 1.41, -0.7, 1.7, 3.4], "optB88-vdW": [1.1, 1.34, 0.0, 2.3, 3.9], "RPBE": [1.14, 1.41, -0.7, 1.8, 3.5], "bonds_at_the_saddle": "C–H 1.61 Å", "log10_prefactor": 14.1}, {"step": "2 C* → C2*", "times": "1/2", "rev-vdW-DF2": [-1.4, 0.31, 9.8, 10.4, 10.8], "r²SCAN+rVV10": [-1.55, 0.33, 9.6, 10.2, 10.6], "optB88-vdW": [-1.43, 0.35, 9.4, 10.0, 10.5], "RPBE": [-1.37, 0.29, 10.0, 10.5, 10.9], "bonds_at_the_saddle": "C–C 2.10 Å", "log10_prefactor": 13.1}, {"step": "2 H* → H2*", "times": "4", "rev-vdW-DF2": [-0.2, 0.04, 13.0, 13.1, 13.1], "r²SCAN+rVV10": [-0.16, 0.1, 13.0, 13.1, 13.1], "optB88-vdW": [-0.27, 0.0, 13.0, 13.1, 13.1], "RPBE": [-0.3, 0.0, 13.0, 13.1, 13.1], "bonds_at_the_saddle": "H–H 1.39 Å", "log10_prefactor": 13.4}, {"step": "H2* → H2(g)", "times": "4", "rev-vdW-DF2": [0.38, 0.38, 11.6, 12.2, 12.5], "r²SCAN+rVV10": [0.45, 0.45, 10.9, 11.5, 12.0], "optB88-vdW": [0.32, 0.32, 12.2, 12.6, 12.9], "RPBE": [0.16, 0.16, 13.0, 13.1, 13.1], "log10_prefactor": 15.5}]}, {"dose": "SiHCl3", "sum": "Mo(cyclo[CCHCHCHCH])* + 7 SiHCl3(g) + 5/2 C2* → MoSi2(s) + 5 SiCl4(g) + 5 C2H2(g) + HCl(g)", "steps": [{"step": "Mo(cyclo[CCHCHCHCH])* → Mo* + cyclo[CCHCHCHCH]*", "rev-vdW-DF2": [1.59, 2.49, -12.3, -7.7, -4.5], "r²SCAN+rVV10": [1.78, 2.69, -14.4, -9.4, -6.0], "optB88-vdW": [1.55, 2.39, -11.2, -6.8, -3.7], "RPBE": [1.67, 2.42, -11.5, -7.1, -3.9], "bonds_at_the_saddle": "Mo–C 2.82 Å", "log10_prefactor": 14.2}, {"step": "SiHCl3(g) → SiHCl3*", "times": "7", "rev-vdW-DF2": [-0.49, 0.0, 4.8, 4.8, 4.8], "r²SCAN+rVV10": [-0.52, 0.0, 4.8, 4.8, 4.8], "optB88-vdW": [-0.56, 0.0, 4.8, 4.8, 4.8], "RPBE": [0.21, 0.21, -0.8, -0.2, 0.3]}, {"step": "cyclo[CCHCHCHCH]* → cyclo[CCCHCHCH]* + H*", "values": "as above"}, {"step": "cyclo[CCCHCHCH]* → CCHCHCHC*", "values": "as above"}, {"step": "SiHCl3* → SiHCl2* + Cl*", "times": "2", "note": "Its top is the highest of several saddles.", "rev-vdW-DF2": [-1.01, 0.01, 12.0, 12.0, 12.0], "r²SCAN+rVV10": [-0.93, 0.0, 12.0, 12.0, 12.0], "optB88-vdW": [-0.89, 0.02, 11.8, 11.8, 11.9], "RPBE": [-0.76, 0.08, 11.1, 11.3, 11.4], "bonds_at_the_saddle": "Si–Cl 2.04 Å", "log10_prefactor": 12.0}, {"step": "SiHCl3* → SiCl3* + H*", "times": "5", "rev-vdW-DF2": [-0.91, 0.0, 12.1, 12.1, 12.1], "r²SCAN+rVV10": [-0.84, 0.0, 12.2, 12.2, 12.2], "optB88-vdW": [-0.79, 0.02, 11.9, 11.9, 11.9], "RPBE": [-0.56, 0.09, 11.1, 11.3, 11.4], "bonds_at_the_saddle": "Si–H 1.53 Å", "log10_prefactor": 12.1}, {"step": "CCHCHCHC* → CHCHC* + CHC*", "values": "as above"}, {"step": "SiHCl2* → SiHCl* + Cl*", "times": "2", "rev-vdW-DF2": [-0.02, 0.18, 10.6, 10.9, 11.2], "r²SCAN+rVV10": [-0.05, 0.18, 10.6, 10.9, 11.2], "optB88-vdW": [0.02, 0.21, 10.3, 10.7, 10.9], "RPBE": [0.07, 0.21, 10.3, 10.6, 10.9], "bonds_at_the_saddle": "Si–Cl 2.57 Å", "log10_prefactor": 12.5}, {"step": "CHCHC* → CHC* + CH*", "values": "as above"}, {"step": "SiHCl* → SiCl* + H*", "times": "2", "rev-vdW-DF2": [0.21, 0.21, 10.8, 11.3, 11.6], "r²SCAN+rVV10": [0.2, 0.2, 11.0, 11.4, 11.7], "optB88-vdW": [0.26, 0.26, 10.3, 10.8, 11.2], "RPBE": [0.26, 0.26, 10.3, 10.8, 11.2], "bonds_at_the_saddle": "Si–H 2.40 Å", "log10_prefactor": 13.1}, {"step": "SiCl* → Cl* + Si*", "times": "2", "rev-vdW-DF2": [-0.14, 0.24, 10.0, 10.4, 10.7], "r²SCAN+rVV10": [-0.07, 0.36, 8.7, 9.3, 9.8], "optB88-vdW": [-0.07, 0.27, 9.6, 10.1, 10.5], "RPBE": [0.12, 0.39, 8.4, 9.1, 9.6], "bonds_at_the_saddle": "Si–Cl 2.30 Å", "log10_prefactor": 12.5}, {"step": "SiCl3* + Cl* → SiCl4*", "times": "5", "note": "Its top is the highest of several saddles.", "rev-vdW-DF2": [1.21, 1.47, -3.3, -0.5, 1.4], "r²SCAN+rVV10": [1.04, 1.39, -2.5, 0.1, 2.0], "optB88-vdW": [1.14, 1.47, -3.3, -0.5, 1.4], "RPBE": [0.78, 1.41, -2.6, 0.0, 1.9], "bonds_at_the_saddle": "Si–Cl 2.14 Å", "log10_prefactor": 12.4}, {"step": "SiCl4* → SiCl4(g)", "times": "5", "rev-vdW-DF2": [0.43, 0.43, 11.7, 12.3, 12.7], "r²SCAN+rVV10": [0.47, 0.47, 11.3, 11.9, 12.4], "optB88-vdW": [0.54, 0.54, 10.6, 11.3, 11.9], "RPBE": [-0.3, 0.0, 13.0, 13.1, 13.1], "log10_prefactor": 16.1}, {"step": "CH* → C* + H*", "values": "as above"}, {"step": "Cl* + H* → HCl*", "rev-vdW-DF2": [0.87, 0.92, 4.7, 6.5, 7.7], "r²SCAN+rVV10": [0.9, 0.96, 4.3, 6.1, 7.4], "optB88-vdW": [0.83, 0.88, 5.1, 6.8, 8.0], "RPBE": [0.72, 0.74, 6.5, 8.0, 9.1], "bonds_at_the_saddle": "Cl–H 1.33 Å", "log10_prefactor": 14.6}, {"step": "HCl* → HCl(g)", "rev-vdW-DF2": [0.29, 0.29, 11.6, 12.0, 12.2], "r²SCAN+rVV10": [0.32, 0.32, 11.2, 11.7, 12.0], "optB88-vdW": [0.3, 0.3, 11.5, 11.9, 12.2], "RPBE": [-0.12, 0.0, 13.0, 13.1, 13.1], "log10_prefactor": 14.5}, {"step": "2 C* → C2*", "times": "1/2", "values": "as above"}, {"step": "C2* + H* → CHC*", "times": "3", "rev-vdW-DF2": [-0.51, 0.44, 8.7, 9.5, 10.1], "r²SCAN+rVV10": [-0.48, 0.51, 7.9, 8.9, 9.5], "optB88-vdW": [-0.56, 0.42, 8.9, 9.6, 10.2], "RPBE": [-0.61, 0.41, 9.1, 9.8, 10.3], "bonds_at_the_saddle": "C–H 1.53 Å", "log10_prefactor": 13.4}, {"step": "CHC* + H* → C2H2*", "times": "5", "rev-vdW-DF2": [-0.52, 0.27, 10.6, 11.1, 11.4], "r²SCAN+rVV10": [-0.54, 0.34, 9.9, 10.5, 10.9], "optB88-vdW": [-0.61, 0.26, 10.8, 11.2, 11.5], "RPBE": [-0.75, 0.27, 10.6, 11.1, 11.5], "bonds_at_the_saddle": "C–H 1.64 Å", "log10_prefactor": 13.5}, {"step": "C2H2* → C2H2(g)", "times": "5", "rev-vdW-DF2": [2.3, 2.3, -6.9, -2.8, 0.1], "r²SCAN+rVV10": [2.41, 2.41, -8.1, -3.8, -0.7], "optB88-vdW": [2.2, 2.2, -5.9, -1.9, 0.9], "RPBE": [1.65, 1.65, 0.0, 3.0, 5.0], "log10_prefactor": 17.4}, {"step": "Mo* → Mo(s)", "reaction_energy_eV": {"rev-vdW-DF2": -1.19, "r²SCAN+rVV10": -1.27, "optB88-vdW": -1.19, "RPBE": -1.09}}, {"step": "1/2 Mo(s) + Si* → 1/2 MoSi2(s)", "times": "2", "reaction_energy_eV": {"rev-vdW-DF2": -0.33, "r²SCAN+rVV10": -0.4, "optB88-vdW": -0.3, "RPBE": -0.4}}]}]}, "competing_reactions": {"fastest_steps_of_each_reactant_and_ligand": {"MoH2Cp2*": [{"step": "MoH2Cp2* → MoH2(Cp)* + (Cp)*", "note": "Its top isn't a converged saddle, but is held where a learned potential's was.", "rev-vdW-DF2": [-1.2, 0.0, 13.0, 13.1, 13.1], "r²SCAN+rVV10": [-1.25, 0.0, 13.0, 13.1, 13.1], "optB88-vdW": [-1.15, 0.0, 13.0, 13.1, 13.1], "RPBE": [-1.25, 0.0, 13.0, 13.1, 13.1], "log10_prefactor": 13.1}, {"step": "MoH2Cp2* → MoH2(cyclo[CCHCHCHCH])(Cp)* + H*", "values": "as above"}, {"step": "MoH2Cp2* + H* → MoHCp2* + H2*", "rev-vdW-DF2": [-0.3, 0.24, 11.3, 11.7, 12.0], "r²SCAN+rVV10": [-0.38, 0.27, 11.0, 11.4, 11.8], "optB88-vdW": [-0.31, 0.22, 11.5, 11.9, 12.1], "RPBE": [-0.35, 0.2, 11.7, 12.0, 12.3], "bonds_at_the_saddle": "Mo–H 2.02 Å, H–H 1.26 Å", "log10_prefactor": 13.8}, {"step": "MoH2Cp2* → MoH2Cp2(g)", "rev-vdW-DF2": [1.43, 1.43, 2.5, 5.2, 7.0], "r²SCAN+rVV10": [1.45, 1.45, 2.3, 5.0, 6.8], "optB88-vdW": [1.45, 1.45, 2.3, 5.0, 6.9], "RPBE": [-0.24, 0.0, 13.0, 13.1, 13.1], "log10_prefactor": 17.8}], "SiHCl3*": [{"step": "SiHCl3* → SiCl3* + H*", "values": "as above"}, {"step": "SiHCl3* → SiHCl2* + Cl*", "values": "as above"}, {"step": "SiHCl3* → SiHCl3(g)", "rev-vdW-DF2": [0.49, 0.49, 11.2, 12.0, 12.5], "r²SCAN+rVV10": [0.52, 0.52, 10.9, 11.7, 12.2], "optB88-vdW": [0.56, 0.56, 10.5, 11.3, 11.9], "RPBE": [-0.21, 0.0, 13.0, 13.1, 13.1], "log10_prefactor": 16.2}], "H2*": [{"step": "H2* → H2(g)", "values": "as above"}, {"step": "H2* → 2 H*", "rev-vdW-DF2": [0.2, 0.24, 10.7, 11.1, 11.3], "r²SCAN+rVV10": [0.16, 0.26, 11.1, 11.4, 11.6], "optB88-vdW": [0.27, 0.27, 9.9, 10.4, 10.7], "RPBE": [0.3, 0.3, 9.7, 10.2, 10.6], "bonds_at_the_saddle": "H–H 1.39 Å", "log10_prefactor": 13.2}], "(Cp)*": [{"step": "(Cp)* → cyclo[CCHCHCHCH]* + H*", "rev-vdW-DF2": [0.0, 0.96, 4.1, 5.6, 6.7], "r²SCAN+rVV10": [0.02, 1.03, 3.4, 5.0, 6.2], "optB88-vdW": [0.1, 1.05, 3.2, 4.8, 6.0], "RPBE": [0.26, 1.08, 2.8, 4.6, 5.8], "bonds_at_the_saddle": "C–H 1.71 Å", "log10_prefactor": 14.1}]}, "the_precursor_alone": {"about": "One dose and purge of the precursor on the clean face at 400 °C, in rev-vdW-DF2's simulation.", "gases_given_off_less_taken_up_per_nm2": {"H2(g)": 6.4, "MoH2Cp2(g)": -1.6, "C2H2(g)": 0.082, "CpH(g)": 0.037}, "left_on_each_nm2": {"C2*": 3.9, "Mo(cyclo[CCHCHCHCH])*": 1.6}, "one_of_its_routes": "MoH2Cp2(g) → Mo(cyclo[CCHCHCHCH])* + 4 H2(g) + 5/2 C2*", "steps": [{"step": "MoH2Cp2(g) → MoH2Cp2*", "values": "as above"}, {"step": "MoH2Cp2* → MoH2(Cp)* + (Cp)*", "values": "as above"}, {"step": "MoH2(Cp)* → MoH(Cp)* + H*", "values": "as above"}, {"step": "MoH(Cp)* → Mo(Cp)* + H*", "values": "as above"}, {"step": "Mo(Cp)* → Mo(cyclo[CCHCHCHCH])* + H*", "values": "as above"}, {"step": "(Cp)* → cyclo[CCHCHCHCH]* + H*", "values": "as above"}, {"step": "cyclo[CCHCHCHCH]* → cyclo[CCCHCHCH]* + H*", "values": "as above"}, {"step": "cyclo[CCCHCHCH]* → CCHCHCHC*", "values": "as above"}, {"step": "CCHCHCHC* → CHCHC* + CHC*", "values": "as above"}, {"step": "CHCHC* → CHC* + CH*", "values": "as above"}, {"step": "CHC* → C2* + H*", "times": "2", "values": "as above"}, {"step": "CH* → C* + H*", "values": "as above"}, {"step": "2 C* → C2*", "times": "1/2", "values": "as above"}, {"step": "2 H* → H2*", "times": "4", "values": "as above"}, {"step": "H2* → H2(g)", "times": "4", "values": "as above"}]}, "by_thermodynamics": {"about": "Each reactant's most favourable overall reaction by itself or with the film, whatever its rate, among the calculated solids and this network's gases, by rev-vdW-DF2's free energy at 300 °C.", "MoH2Cp2": {"reaction": "57/4 Mo3Si(s) + MoH2Cp2(g) → 19/4 Mo5Si3(s) + 10 Mo2C(s) + 6 H2(g)", "electronic energy, and free energy at 200, 300 and 400 °C with each gas at 1 bar, in eV": {"rev-vdW-DF2": [-3.91, -8.16, -8.78, -9.41], "r²SCAN+rVV10": [-2.19, -6.44, -7.05, -7.68], "optB88-vdW": [-3.9, -8.15, -8.76, -9.39], "RPBE": [-1.16, -5.41, -6.03, -6.66]}, "agreement": "The functionals agree on the sign at 300 °C, where they differ by up to 2.75 eV, or 36% of its mean size."}, "SiHCl3": {"reaction": "5/16 Mo3Si(s) + SiHCl3(g) → 3/16 Mo5Si3(s) + 3/4 SiCl4(g) + 1/2 H2(g)", "electronic energy, and free energy at 200, 300 and 400 °C with each gas at 1 bar, in eV": {"rev-vdW-DF2": [-0.18, -0.26, -0.27, -0.28], "r²SCAN+rVV10": [-0.19, -0.27, -0.28, -0.29], "optB88-vdW": [-0.14, -0.21, -0.22, -0.23], "RPBE": [-0.11, -0.18, -0.2, -0.21]}, "agreement": "The functionals agree on the sign at 300 °C, where they differ by up to 0.08 eV, or 33% of its mean size."}, "H2": "none"}, "decomposition_in_the_gas": {"method": "Single points in Gaussian bases in our DFT code, on PBE0-D3(BJ) structures, for the single steps that a search with the learned potential OrbMol-v2 found likeliest. Saddles have transition-state theory's rates, and bonds that break without one a ceiling, from rejoining at every collision. The rates are for 10 Pa of the vapour in 100 Pa of N2, and are forward ones alone, so less is lost where the products rejoin. Surfaces, chains and routes of several steps aren't counted, and can be far faster. Against 5 measured rates of silanes' and aluminium alkyls' eliminations at high pressure, the rates were off by a mean factor of 18.1 in ωB97M-V, 19.8 in PBE0-D3(BJ) and 86.0 in r²SCAN-D4. As free-energy barriers, in ωB97M-V, 8 differences between them of over 0.2 eV (0.68 on average) were 29% off, and 100% had the right sign. So ωB97M-V missed our pass mark (tenfold, with differences under 50% off and 85% right in sign). No transition metal's rate was checked, nor the slowing at low pressure. These rates aren't in the simulation.", "MoH2Cp2": {"fastest_at_400_°C": "MoH2Cp2 → MoCp2 + H2", "doubts": ["Some of these results are doubtful; see the notes after them."], "log10 of a ceiling on the calculated channels' forward rate per second at 200, 300 and 400 °C": {"ωB97M-V": [-1.3, 1.6, 3.7], "PBE0-D3(BJ)": [-1.9, 1.2, 3.3], "r²SCAN-D4": [-2.4, 0.8, 3.0], "ωB97M(2)": [-4.0, -0.6, 1.8]}, "notes_on_the_results": {"doubts": ["The fastest channel, MoH2Cp2 → MoCp2 + H2, needs a change of spin, so its real rate may be lower by many powers of ten.", "CCSD(T)'s barrier of MoH2Cp2 → MoCp2 + H2 isn't given, as its restricted orbitals can't hold opposed spins."]}}, "SiHCl3": {"fastest_at_400_°C": "SiHCl3 → SiCl2 + HCl", "log10 of the calculated channels' forward rate per second at 200, 300 and 400 °C": {"ωB97M-V": [-18.0, -12.5, -8.6], "PBE0-D3(BJ)": [-16.2, -11.0, -7.4], "r²SCAN-D4": [-15.6, -10.5, -7.0], "ωB97M(2)": [-18.8, -13.1, -9.2], "CCSD(T)": [-18.4, -12.8, -8.9]}}, "H2": {"fastest_at_400_°C": "H2 → 2 H", "log10 of a ceiling on the calculated channels' forward rate per second at 200, 300 and 400 °C": {"ωB97M-V": [-39.8, -31.6, -25.8], "PBE0-D3(BJ)": [-38.0, -30.1, -24.5], "r²SCAN-D4": [-39.4, -31.3, -25.6], "ωB97M(2)": [-39.8, -31.6, -25.8], "CCSD(T)": [-40.2, -31.9, -26.1]}}}}, "simulated_growth": {"about": "Simulated every 25 °C. Growth is the metal's atoms a nm² in the last cycle, and counts from 0.15. It's unlimited, as in chemical vapour deposition, if it's over 30 or if a dose of the precursor by itself still deposits over a quarter as much after 200 to 1,900 s of it, on the shared steps, which lack any traps or routes that this cycle's add. That deposit may then still be changing, by tenfold or more. What one reactant deposits otherwise is named at about that share, and etching is a net loss of the metal. Such rates assume an endless supply of gas. Self-limited growth needn't be saturated, since the cycle may clear the residues that stop a reactant by itself. A window is where growth is self-limited, the metal's share of the deposit is within 9 at.% of the film's, the precursor doesn't go on depositing with its residues, and no foreign solid is named. One is named only if it's favoured at the end of every dose (in unlimited growth, of the precursor's), among the elements and the incomplete set of compounds, nearly all binary, that were calculated. The face also has to hold over one atom a nm² of each of its foreign elements, even if only in whole ligands, so a solid may be favoured within a window too. Of several, the one that gains most for each of its atoms is named, though another may be more stable. All four functionals put every checked deposition from a halide, a carbonyl or RuO4 too far uphill, by about half of its enthalpy's mean size, so a lack of growth, or etching, may be false even where they agree.", "doubt": "Any metal from the precursor by itself grows at this compound face's rates, though it would soon cover the face, so such growth may be false. The precursor's carbon has no sink in the model's main runs, so any that stays shuts the face, and limits the growth by assumption. A lack of deposition by the precursor alone, or a window's upper end, is therefore no sign that it's stable. In the other limit, if its carbon can also become graphite with no barrier, which may be too easy, the precursor alone first goes on depositing at 500 °C in rev-vdW-DF2. Only bare C atoms and chains become graphite, so any other fragments can jam the face, and delay that by over 100 K. ", "rev-vdW-DF2": {"outcomes": {"50 to 125 °C": "no growth of Mo3Si", "150 °C": "no growth of Mo3Si, with solid SiC favoured", "175 to 450 °C": "no growth of Mo3Si, with solid C favoured", "475 to 550 °C": "self-limited growth, off the film's composition, with solid C favoured", "575 to 650 °C": "self-limited growth, off the film's composition"}, "°C": [100, 150, 200, 250, 300, 350, 400], "Mo in a cycle": [0, 0, 0, 0, 0, 0, 0], "Si in a cycle": [0, 0, 0, 0, 0, 0, 0.0063], "Mo from the precursor alone, with no sink for its carbon": [0, 0, 0, 0, 0, 0, 0], "Mo from the precursor alone, if its residues can form solids, and its carbon graphite, with no barrier": [0, 0, 0, 0, 0, 0, 0], "C left in broken ligands by its first dose": [6.8, 6.7, 7.8, 9.1, 13, 17, 16], "at_400_°C_where_the_cycles_give_no_growth": {"left_on_each_nm2": {"Mo(cyclo[CCHCHCHCH])*": 3.6, "Si*": 3.0}, "most_limiting_step": "Mo(cyclo[CCHCHCHCH])* → Mo* + cyclo[CCHCHCHCH]*, in the dose and purge of SiHCl3. Its barrier on the bare face is 2.49 eV. Made ten times faster both ways, it raises the growth a few cycles later from 0.0036 to 0.034, the most of 22 tried that pile up no residue. Over the last 20 of 200 more cycles the mean growth is 0.034 with that haste, and 0.0036 without. It makes a bare adatom, which real growth may not need."}}, "r²SCAN+rVV10": {"outcomes": {"50 to 125 °C": "no growth of Mo3Si", "150 to 200 °C": "no growth of Mo3Si, with solid SiC favoured", "225 °C": "no growth of Mo3Si, with solid C favoured", "250 to 300 °C": "no growth of Mo3Si, with solid SiC favoured", "325 °C": "no growth of Mo3Si, with solid C favoured", "350 to 450 °C": "no growth of Mo3Si, with solid SiC favoured", "475 to 500 °C": "no growth of Mo3Si, with solid C favoured", "525 to 600 °C": "self-limited growth, off the film's composition, with solid C favoured", "625 to 650 °C": "self-limited growth, off the film's composition"}, "°C": [100, 150, 200, 250, 300, 350, 400], "Mo in a cycle": [0, 0, 0, 0, 0, 0, 0], "Si in a cycle": [0, 0, 0, 0, 0, 0, 0], "Mo from the precursor alone, with no sink for its carbon": [0, 0, 0, 0, 0, 0, 0], "Mo from the precursor alone, if its residues can form solids, and its carbon graphite, with no barrier": [0, 0, 0, 0, 0, 0, 0], "C left in broken ligands by its first dose": [8.8, 8.6, 8.8, 9.4, 11, 16, 17], "at_400_°C_where_the_cycles_give_no_growth": {"left_on_each_nm2": {"Si*": 5.5, "Mo(cyclo[CCHCHCHCH])*": 4.0}, "most_limiting_step": "Mo(cyclo[CCHCHCHCH])* → Mo* + cyclo[CCHCHCHCH]*, in the dose and purge of SiHCl3. Its barrier on the bare face is 2.69 eV. Made ten times faster both ways, it raises the growth a few cycles later from 0.00013 to 0.0013, the most of 27 tried that pile up no residue. Over the last 20 of 200 more cycles the mean growth is 0.0013 with that haste, and 0.00013 without. It makes a bare adatom, which real growth may not need."}}, "optB88-vdW": {"outcomes": {"50 to 100 °C": "no growth of Mo3Si", "125 to 425 °C": "no growth of Mo3Si, with solid C favoured", "450 to 500 °C": "self-limited growth, off the film's composition, with solid C favoured", "525 to 575 °C": "self-limited growth, off the film's composition", "600 to 625 °C": "self-limited growth", "650 °C": "self-limited growth; the precursor by itself deposits more if its residues can form MoC"}, "°C": [100, 150, 200, 250, 300, 350, 400], "Mo in a cycle": [0, 0, 0, 0, 0, 0, 0.019], "Si in a cycle": [0.035, 0, 0, 0, 0, 0, 0.028], "Mo from the precursor alone, with no sink for its carbon": [0, 0, 0, 0, 0, 0, 0], "Mo from the precursor alone, if its residues can form solids, and its carbon graphite, with no barrier": [0, 0, 0, 0, 0, 0, 0], "still_changing_in_the_last_cycle": "50 °C", "C left in broken ligands by its first dose": [2.3, 2.7, 3.6, 5.6, 8.5, 15, 16], "at_400_°C_where_the_cycles_give_no_growth": {"left_on_each_nm2": {"Mo(cyclo[CCHCHCHCH])*": 3.4, "Si*": 2.5}, "most_limiting_step": "Mo(cyclo[CCHCHCHCH])* → Mo* + cyclo[CCHCHCHCH]*, in the dose and purge of SiHCl3. Its barrier on the bare face is 2.39 eV. Made ten times faster both ways, it raises the growth a few cycles later from 0.019 to 0.18, the most of 22 tried that pile up no residue. Over the last 20 of 200 more cycles the mean growth is 0.18 with that haste, and 0.019 without. It makes a bare adatom, which real growth may not need."}}, "RPBE": {"outcomes": {"50 to 100 °C": "no growth of Mo3Si", "125 to 350 °C": "no growth of Mo3Si, with solid C favoured", "375 to 450 °C": "no growth of Mo3Si, with solid Mo2C favoured", "475 to 650 °C": "no growth of Mo3Si"}, "°C": [100, 150, 200, 250, 300, 350, 400], "Mo in a cycle": [0, 0, 0, 0, 0, 0, 0], "Si in a cycle": [0, 0, 0, 0, 0, 0, 0], "Mo from the precursor alone, with no sink for its carbon": [0, 0, 0, 0, 0, 0, 0], "Mo from the precursor alone, if its residues can form solids, and its carbon graphite, with no barrier": [0, 0, 0, 0, 0, 0, 0], "still_changing_in_the_last_cycle": "100 and 375 °C", "C left in broken ligands by its first dose": [0, 0.01, 0.021, 0.037, 0.063, 0.12, 0.27], "at_400_°C_where_the_cycles_give_no_growth": {"left_on_each_nm2": {"Mo(cyclo[CCHCHCHCH])*": 1.1, "Mo(Cp)*": 0.3}, "most_limiting_step": "Mo(cyclo[CCHCHCHCH])* → Mo* + cyclo[CCHCHCHCH]*, in the dose and purge of SiHCl3. Its barrier on the bare face is 2.42 eV. Made ten times faster both ways, it raises the growth a few cycles later from -0.001 to 0.03, the most of 33 tried that pile up no residue. Over the last 20 of 200 more cycles the mean growth is 0.013 with that haste, and 0.0025 without. It makes a bare adatom, which real growth may not need."}}, "rev-vdW-DF2, if every adsorbate crowds every other": {"50 to 100 °C": "no growth of Mo3Si", "125 °C": "no growth of Mo3Si, with solid MoC favoured", "150 to 450 °C": "no growth of Mo3Si, with solid C favoured", "475 to 500 °C": "self-limited growth, with solid C favoured", "525 to 550 °C": "unlimited growth, with solid C favoured", "575 to 625 °C": "unlimited growth, with solid C favoured; the precursor by itself deposits more if its residues can form MoC", "650 °C": "unlimited growth, with solid C favoured"}, "rev-vdW-DF2, if a metal atom can join or leave the film with one halogen, as at a kink": {"50 to 125 °C": "no growth of Mo3Si", "150 °C": "no growth of Mo3Si, with solid SiC favoured", "175 to 450 °C": "no growth of Mo3Si, with solid C favoured", "475 to 550 °C": "self-limited growth, off the film's composition, with solid C favoured", "575 to 650 °C": "self-limited growth, off the film's composition"}}, "one_simulated_cycle": {"about": "Cycle 21 of rev-vdW-DF2's simulation at 475 °C, on each nm². Only the largest amounts are given.", "doses": [{"dose": "MoH2Cp2", "gases_given_off_less_taken_up": {"H2(g)": 1.0, "MoH2Cp2(g)": -0.23, "C2H2(g)": 0.0063}, "left_after_its_purge": {"Mo(cyclo[CCHCHCHCH])*": 3.1, "Si*": 3.0, "C2*": 0.79}, "change_in_solids": {"MoSi2(s)": -0.021}}, {"dose": "SiHCl3", "gases_given_off_less_taken_up": {"SiHCl3(g)": -5700, "SiCl2(g)": 5000, "HCl(g)": 4200, "SiCl4(g)": 790, "H2(g)": 790, "C2H2(g)": 0.69, "SiH2Cl2(g)": 0.081}, "left_after_its_purge": {"Mo(cyclo[CCHCHCHCH])*": 3.0, "Si*": 2.7, "Cl*": 0.65, "C2*": 0.36}, "change_in_solids": {"MoSi2(s)": 0.42, "Mo5Si3(s)": -0.062}}, {"dose": "H2", "gases_given_off_less_taken_up": {"HCl(g)": 0.67, "H2(g)": -0.66, "C2H2(g)": 0.47}, "left_after_its_purge": {"Si*": 3.0, "Mo(cyclo[CCHCHCHCH])*": 2.9, "C2*": 0.082}, "change_in_solids": {"MoSi2(s)": -0.24, "Mo5Si3(s)": 0.064}}]}, "simulated_window_up_to_400_°C": {"rev-vdW-DF2": "none", "r²SCAN+rVV10": "none", "optB88-vdW": "none", "RPBE": "none", "agreement": "No functional has one.", "rev-vdW-DF2, if every adsorbate crowds every other": "none", "rev-vdW-DF2, if a metal atom can join or leave the film with one halogen, as at a kink": "none"}}